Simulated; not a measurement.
{"formula": "Ba2Mg3Ga", "space_group": "R-3m", "property": "electric field gradients and quadrupole couplings", "method": {"name": "r²SCAN", "program": "dft", "known_error": "In our tests on 74 crystals, 83 quadrupole couplings of various elements lay typically 10% from the measured ones, and within 25% four times in five, though small ones can be far off."}, "notes": ["The gradients are for atoms at rest. Vzz is the tensor's principal value of largest size. A coupling is the size of eQVzz/h, for the isotope's tabulated quadrupole moment Q (Stone, IAEA, INDC(NDS)-0833, 2021)."], "caution": "Some of these results are doubtful; see the notes after them.", "values": {"sites": {"Ba": {"Vzz_1e21_V_per_m2": -2.3, "asymmetry": 0.0, "isotope": "137Ba", "quadrupole_coupling_size_MHz": 13.1, "highest_NQR_line_MHz": 6.56}, "Mg": {"Vzz_1e21_V_per_m2": -0.36, "asymmetry": 0.33, "isotope": "25Mg", "quadrupole_coupling_size_MHz": 1.71, "highest_NQR_line_MHz": 0.503}, "Ga": {"Vzz_1e21_V_per_m2": 4.74, "asymmetry": 0.0, "Vzz_axis": "along c", "isotope": "69Ga", "quadrupole_coupling_size_MHz": 19.6, "highest_NQR_line_MHz": 9.8}}}, "structure": {"cell": {"a": 6.362, "c": 15.946}, "sites": [["Ba", "6c", 0, 0, 0.3707], ["Mg", "9d", 0.5, 0, 0.5], ["Ga", "3a", 0, 0, 0]], "relaxed_in": "r²SCAN", "starting_structure": "a calculated one from the Alexandria database"}, "ground_state": {"method": "r²SCAN", "program": "dft", "energy_above_hull_meV_per_atom": 66, "magnetic_order": "none"}, "notes_on_the_results": {"notes": ["By Löwdin's projections, Ga's p orbital along the axis of Vzz holds 0.94 electrons, and the two across it 0.92 each on average. These counts move charge from anions to cations, so they compare only between sites with like neighbours, and to about 0.03 electron. In our tests an imbalance of under 0.2 electron followed the gradient poorly.", "At Ba and Mg, a coarser mesh of k-points may change the gradient by up to a quarter, or by 0.04 × 10²¹ V/m² where it is small."]}, "run_times": {"this_property": ["r²SCAN single point with electric field gradients (6 atoms, 13×13×13 k-mesh): 9 s on 16 vCPUs (AMD EPYC).", "r²SCAN single point with electric field gradients (6 atoms, 1,024 k-points): 17 s on 4 vCPUs (AMD EPYC).", "r²SCAN single point (6 atoms, 8×8×8 k-mesh): 16 s on 4 vCPUs (AMD EPYC).", "Together these used 4.6 vCPU-minutes."]}}